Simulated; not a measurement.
{"material": "amorphous In₁₄Ga₈Te₇₃Se₅", "nominal_atomic_percent": {"Ga": 8.0, "In": 14.0, "Se": 5.0, "Te": 73.0}, "how_its_cells_were_made": "A learned potential (a NEP) cooled 6 melts of about 100 atoms (starting temperature 1200 K) at 0.7 K/ps, under 0.3 GPa, and another, PET-MAD, annealed them. VASP, in r²SCAN+rVV10 without spin, then relaxed each glass's atoms and volume at 0 K. The melts were cooled under a load, which was chosen to bring six trial glasses near their measured densities. So fast a quench leaves more disorder than a real glass has, and the composition may really crystallise or unmix.", "cells": 6, "density": {"method": "The volume that VASP's r²SCAN+rVV10 gave after the learned potential's quench.", "known_error": "It was about 4% under the measured density in 32 chalcogenide glasses and films.", "g_per_cm3": 5.67}, "thermal_conductivity": {"method": "Calculated by the harmonic theory of Allen and Feldman, in r²SCAN+rVV10 without spin, by our plane-wave PAW DFT code. That relaxed each cell's atoms again at its volume, to 0.003 eV/Å, and found its force constants by perturbation theory, at 420 eV and Γ. They were interpolated to 4×4×4 wavevectors. The long-ranged forces of the Born charges are left out in every cell, where the filled and empty levels at that k-point, which may be a defect's, lie within 0.5 eV, and the levels there are smeared by 0.05 eV. A mode's diffusivity sums its couplings to the others by the heat flux, and we gave that sum's delta function a Gaussian's standard deviation of 0.28 to 0.29 meV, which is four spacings of the lower half of the modes. The modes have Bose–Einstein statistics, and the structure is frozen at every temperature. Anharmonicity, the long free paths of sound waves, any electrons' heat and a film's interfaces are left out.", "known_error": "It usually reads low, and it failed its check on changes. For about 35 chalcogenide glasses and films at room temperature, it gave a median of about 0.75 of the measured value, and 0.6 to 1.15 for eight in ten. Most bulk selenides read about 0.7, as did Ge₂Sb₂Te₅, the best-measured film, while one laboratory's films and two Te-rich glasses mostly read high. It followed the changes among bulk Ge–Ga–Se glasses, but among like tellurides it did worse than assuming none. Other temperatures are unchecked, and many such glasses soften or crystallise below 600 K.", "numerical_tests": "In tests on about ten chalcogenide cells, another k-point moved the value at 300 K by up to 4%, and the recommended 500 eV by about 1% at most. Leaving out the Born charges' forces lowered it by 2 to 6%. VASP's force constants, with our own sum, gave 7% more in one cell. Twice the atoms moved GeSe₂'s by −1 ± 3%.", "cautions": ["Some of these results are doubtful; see the notes after them."], "at_300_k_w_per_m_k": 0.136, "its_standard_error_over_the_cells": 0.002, "by_cell_at_300_k_w_per_m_k": {"1": 0.131, "2": 0.135, "3": 0.133, "4": 0.14, "5": 0.133, "6": 0.145}, "thermal_diffusivity_at_300_k_mm2_per_s": 0.117, "by_temperature_w_per_m_k": {"100 K": 0.129, "150 K": 0.133, "200 K": 0.135, "250 K": 0.136, "300 K": 0.136, "400 K": 0.137, "500 K": 0.137, "600 K": 0.137}, "notes_on_the_results": {"cautions": ["In cells 2 and 6, some interpolated modes away from Γ are imaginary, and are left out."]}}, "minimum_thermal_conductivity": {"method": "Cahill and Pohl's formula, for comparison, with the speeds of sound from Voigt's averages of VASP's r²SCAN+rVV10 elastic constants. For those a learned potential proposed how the ions follow a strain.", "known_error": "It reads high. For about 35 chalcogenides, the value at 300 K was a median 1.3 times the measured one, and 1.1 to 2.1 for eight in ten. Such cells' Young's moduli average about 14% under the measured ones, so the speeds are probably a little low.", "longitudinal_and_transverse_speeds_km_per_s": [2.36, 1.29], "at_300_k_w_per_m_k": 0.25, "at_high_temperature_w_per_m_k": 0.26}, "thermodynamics": {"method": "Our harmonic sums over the same r²SCAN+rVV10 modes of our DFT code, at constant volume.", "known_error": "They weren't checked against measurements. They leave out anharmonicity, expansion, the glass transition and the configurational entropy.", "heat_capacity_j_per_g_k": {"100 K": 0.173, "150 K": 0.191, "200 K": 0.199, "250 K": 0.203, "300 K": 0.205, "400 K": 0.207, "500 K": 0.208, "600 K": 0.209}, "vibrational_entropy_at_300_k_j_per_k_and_mole_of_atoms": 48.8, "zero_point_energy_mev_per_atom": 18.5}, "vibrations": {"method": "Our sums over the same harmonic r²SCAN+rVV10 modes and Allen–Feldman diffusivities of our DFT code, with the cells pooled. A participation ratio is 1 where all atoms share a mode's energy equally.", "known_error": "They weren't checked against measurements. In four cells of various glasses, VASP's wavenumbers agreed within about 5 cm⁻¹ (root mean square). So small a cell describes the lowest band poorly, and overstates a localised mode's participation ratio.", "columns": ["per cent of the modes", "their mean diffusivity in mm²/s", "per cent of the conductivity at 300 K", "their mean participation ratio at Γ"], "by_wavenumber_per_cm": {"0 to 20": [3.2, 0.539, 14.9, 0.37], "20 to 40": [12.5, 0.259, 28.2, 0.48], "40 to 60": [16.5, 0.181, 26.0, 0.48], "60 to 80": [14.9, 0.125, 16.1, 0.44], "80 to 100": [9.5, 0.073, 5.9, 0.29], "100 to 120": [7.6, 0.039, 2.6, 0.18], "120 to 140": [8.6, 0.036, 2.6, 0.2], "140 to 160": [9.0, 0.026, 2.0, 0.16], "160 to 180": [7.9, 0.017, 1.1, 0.12], "180 to 200": [5.2, 0.011, 0.5, 0.08], "200 to 220": [2.9, 0.007, 0.2, 0.04], "220 to 240": [1.9, 0.002, 0.0, 0.03], "240 to 260": [0.4, 0.0, 0.0, 0.02], "260 to 280": [0.2, 0.0, 0.0, 0.02]}}, "run_times": ["r²SCAN+rVV10 relaxation, perturbation theory and Allen–Feldman sums in our DFT code, 6 runs (100 atoms): 4,262 to 4,807 s each on 16 vCPUs (AMD EPYC)."]}